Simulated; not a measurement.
{"title": "CHF₃ breaking its C–F bond, on bare Cu(111)", "sort": "an etchant's dissociation", "process": "chemical etching, by neutral molecules or atoms in a vacuum, with no ions, light or solvent", "equation": "the surface + CHF₃(g) → CHF₂ (on 1 Cu) + F (on 3 Cu)", "notation": "A star marks an atom that is bound to the rest of the solid, a dot a dangling bond, and (g) one molecule or atom in the gas.", "surface": "bare Cu(111).", "molecules": ["CHF₃, trifluoromethane"], "series": [{"series": "A molecule breaks one of its bonds on a bare surface (the surface: bare Cu(111))", "what_changes": "the etchant", "here": "CHF₃"}, {"series": "A molecule breaks one of its bonds on a bare surface (the etchant: CHF₃)", "what_changes": "the surface and its site", "here": "bare Cu(111)"}], "method": {"slab": "The slab was cut from the bulk crystal, with 4 atomic layers. The lowest 2 are held at the bulk's places. For this record DFT relaxed all but the 32 held atoms of the slab's 64 (Cu₆₄), in a periodic cell of 10.07 by 10.07 Å at 120° (0.88 nm²) that is 25 Å high.", "dft": "Plane-wave PAW DFT, with a cutoff of 570 eV (around which the plane waves fade out), a 4×4 mesh of k-points shifted from Γ by 0.5 and 0.5 of a step, Gaussian smearing of 0.2 eV and a dipole correction. Each gas is one molecule in a box, at the same cutoff. Structures were converged on r²SCAN+rVV10's own forces, to 0.03 eV/Å unless a doubt says otherwise, by our optimiser, in which a learned potential only chooses the next point. Each energy is then a single point with a search for lower electronic states, magnetic ones included. The values in rev-vdW-DF2 and RPBE are such single points on r²SCAN+rVV10's structures, and not those methods' own minima or saddles. RPBE has no dispersion term, so can put a state that dispersion binds, as it does a large adsorbed molecule, far too high.", "search": "Paths were searched with the potential PET-MAD (PET-MAD-S 1.6, learned from r²SCAN without spin), with D3(BJ) added. From 2 choices of reacting atoms it relaxed 96 poses with the bonds half made, tried to climb from 16 of them to saddles, and drove the bonds from 10 other starts, and found 23 paths, repeats included. The choices were of these sorts: with only F drawn to Cu; with F drawn to Cu and C to Cu. 6 of the lowest paths were then tried in DFT. The record gives one that runs downhill from the gas if there is one, and otherwise the lowest, preferring those without side reactions. Each saddle has a negative curvature in DFT, and was followed down on both sides. A lower path, or another reaction altogether, may exist. Any barrier between the gas and the path's start wasn't searched for in DFT. Beside those counts, a second search from 34 new starts, with another learned potential, offered DFT two further paths. The lowest product was sought from poses of the whole gas, and then by 414 relaxations in another learned potential, with the fragments set down at random sites or as in like cases' products. DFT relaxed 4 of the forms that those searches gave. The times that are listed leave out those searches' runs on the potentials.", "zero_point_terms": "They are harmonic, from the vibrations of 7 atoms at and around the reacting bonds, with all the others held.", "warnings": "The optimiser's points go through the program's interface for dynamics, which can warn of a trajectory's energy whenever the search jumps to an unrelated structure. A real change of electronic state at a given structure shows against its single point, and is then listed as a doubt."}, "known_errors": ["This sort of step hasn't been checked against measurements. Where 17 saddles from the same search were set against experiments, mostly for small molecules on silicon and metals, r²SCAN+rVV10's energy from the gas was off by 0.38 eV on average (70% of their mean size), and too low in 16. In a related check of 14 measured bonds of H, O, Cl and I atoms to metals, r²SCAN+rVV10 overbound by a mean 12% (28% in the four with a halogen), where RPBE erred by 5%.", "In a random 44 steps with a whole barrier, a harder search from another seed moved that by a mean 0.04 eV (3%), and lowered no highest saddle by over 0.05 eV, but in two it found only a barrier 0.3 or 0.5 eV (5 or 48%) higher. Of eight with a partial or stray path, it lowered one by 1.05 eV (75% of those barriers' mean). Of 11 with no barrier, it gave a saddle in one. ", "Energies are electronic ones, extrapolated to no smearing, with no zero-point, thermal or entropy terms and no spin–orbit coupling. They hold for this slab and coverage, and the slab's size wasn't varied for this case."], "reacting_bonds": {"mechanism_searched": "One C–F bond parts. The halves were drawn towards open atoms of the surface, but are free to end anywhere, or to part further.", "site_and_mechanism": "with F drawn to Cu and C to Cu", "bonds_to_break": ["F67–C65"], "pairs_that_the_search_drew_together": ["Cu49–F67", "Cu50–C65"]}, "outcome": "One saddle was found on the path. The lowest product found with no other bond of the gas parted is another form of CHF₂ (on 1 Cu) + F (on 3 Cu).", "values": [{"quantity": "barrier", "definition": "The energy of the saddle less that of the path's start.", "eV": {"r²SCAN+rVV10": 1.7, "rev-vdW-DF2": 1.73, "RPBE": 1.95}, "agreement": "The slab's 2 methods with dispersion span 0.03 eV, or 2% of r²SCAN+rVV10's value.", "zero_point_term_to_add_eV": {"r²SCAN+rVV10": -0.12}}, {"quantity": "saddle's energy from the gas", "definition": "The energy of the saddle less that of the reactants apart. It's negative where the saddle lies below the gas's level.", "eV": {"r²SCAN+rVV10": 1.48, "rev-vdW-DF2": 1.6, "RPBE": 2.1}, "agreement": "The slab's 2 methods with dispersion agree on the sign, and span 0.12 eV, or 8% of r²SCAN+rVV10's value. RPBE, without dispersion, has the same sign as r²SCAN+rVV10.", "zero_point_term_to_add_eV": {"r²SCAN+rVV10": -0.12}}, {"quantity": "reverse barrier", "definition": "The energy of the saddle less that of the path's end.", "eV": {"r²SCAN+rVV10": 1.43, "rev-vdW-DF2": 1.14, "RPBE": 0.85}, "agreement": "The slab's 2 methods with dispersion span 0.29 eV, or 20% of r²SCAN+rVV10's value.", "zero_point_term_to_add_eV": {"r²SCAN+rVV10": -0.04}}, {"quantity": "largest rise", "definition": "Each method's own largest rise from one state to a later one, between the reactants and the products, among the states that it calculated. In r²SCAN+rVV10 it's from the path's start to the saddle.", "eV": {"r²SCAN+rVV10": 1.7, "rev-vdW-DF2": 1.73, "RPBE": 2.1}, "agreement": "The slab's 2 methods with dispersion span 0.03 eV, or 2% of r²SCAN+rVV10's value.", "zero_point_term_to_add_eV": {"r²SCAN+rVV10": -0.12}}, {"quantity": "adsorption energy", "definition": "The energy of the path's start less that of the reactants apart. It's negative where the gas binds, before it reacts. Only places near the reacting sites were searched.", "eV": {"r²SCAN+rVV10": -0.22, "rev-vdW-DF2": -0.13, "RPBE": 0.15}, "agreement": "The slab's 2 methods with dispersion agree on the sign, and span 0.09 eV, or 41% of r²SCAN+rVV10's value. RPBE, without dispersion, has the opposite sign to r²SCAN+rVV10.", "zero_point_term_to_add_eV": {"r²SCAN+rVV10": 0.0}}, {"quantity": "reaction energy", "definition": "The energy of the path's end less that of the reactants apart. It's negative where the step releases energy. The product is the minimum in which this path ends, and may not be the lowest.", "eV": {"r²SCAN+rVV10": 0.05, "rev-vdW-DF2": 0.46, "RPBE": 1.25}, "agreement": "The slab's 2 methods with dispersion agree on the sign, and span 0.41 eV. RPBE, without dispersion, has the same sign as r²SCAN+rVV10.", "zero_point_term_to_add_eV": {"r²SCAN+rVV10": -0.08}}, {"quantity": "reaction energy to the lowest product found", "definition": "The energy of the same bond's splitting, to the lowest product of a separate search over sites and conformers, which a learned potential proposed and DFT relaxed. No path to that product was calculated. This case's series take this value. In it C65 is bonded to H66, F68, F69 and Cu52; F67 is bonded to Cu49, Cu61 and Cu64.", "eV": {"r²SCAN+rVV10": -0.01, "rev-vdW-DF2": 0.38, "RPBE": 1.16}, "agreement": "The slab's 2 methods with dispersion lie on both sides of zero, and span 0.39 eV."}], "rate_constants": {"about": "log₁₀ of rates in s⁻¹ over one saddle at one site, by harmonic transition-state theory. Each takes its method's energies, and r²SCAN+rVV10's quantum vibrations of the atoms that the zero-point terms cover, with those under 50 cm⁻¹ raised to that. The spread is that of the methods with dispersion. It isn't the whole error, since tunnelling, other paths, anharmonic motion and the other atoms' entropy are left out. None is given where a barrier is too low for the theory, or from a molecule that the method binds by under 3kT. They haven't been checked against measurements, and aren't rates of growth or etching.", "tables": [{"of": "From the gas over the saddle. It's for a free site and an ideal gas at 1 Torr, and holds while adsorbed molecules mostly desorb again. None is given where they would mostly fill the site.", "rates": [{"celsius": 25, "log10_per_second": {"r²SCAN+rVV10": -20.9, "rev-vdW-DF2": -23.0, "RPBE": -31.4}, "spread_in_decades": 2.1}, {"celsius": 250, "log10_per_second": {"r²SCAN+rVV10": -10.3, "rev-vdW-DF2": -11.5, "RPBE": -16.3}, "spread_in_decades": 1.2}, {"celsius": 600, "log10_per_second": {"r²SCAN+rVV10": -4.3, "rev-vdW-DF2": -5.1, "RPBE": -7.9}, "spread_in_decades": 0.8}]}, {"of": "From the path's start over the saddle. The molecule can desorb instead, so this doesn't rank gases by how readily they react.", "rates": [{"celsius": 25, "log10_per_second": {"r²SCAN+rVV10": -14.2, "rev-vdW-DF2": -14.7, "RPBE": null}, "spread_in_decades": 0.5}, {"celsius": 250, "log10_per_second": {"r²SCAN+rVV10": -2.4, "rev-vdW-DF2": null, "RPBE": null}}]}, {"of": "Backwards from the path's end over the saddle.", "rates": [{"celsius": 25, "log10_per_second": {"r²SCAN+rVV10": -10.0, "rev-vdW-DF2": -5.2, "RPBE": -0.2}, "spread_in_decades": 4.8}, {"celsius": 250, "log10_per_second": {"r²SCAN+rVV10": 0.4, "rev-vdW-DF2": 3.1, "RPBE": 6.0}, "spread_in_decades": 2.7}, {"celsius": 600, "log10_per_second": {"r²SCAN+rVV10": 5.9, "rev-vdW-DF2": 7.6, "RPBE": 9.3}, "spread_in_decades": 1.7}]}]}, "states": {"about": "All of these are r²SCAN+rVV10's, unless a key names another method. An atom's number is its place in the cell, and a bonded neighbour is any atom within about 1.3 times the sum of the covalent radii, which at a saddle can be a mere contact. Energies count from the surface before the step, with any arriving gas far away. An imaginary wavenumber is from DFT's curvature along a direction that the optimiser's model gave, so its size is a lower limit. Stiff vibrations are the harmonic ones above 1300 cm⁻¹, of the atoms around the reacting bonds alone. Atoms' moments are Hirshfeld's. Where a molecule has no bound empty level, its LUMO is a state of its box. A d band's centre is taken from 10 eV below the Fermi level to 5 eV above. The dipole is the whole cell's, and is positive where its positive end is on top.", "in_order": [{"state": "the surface before the step", "is": "a minimum", "bonded_neighbours_Å": {"Cu49": "9 Cu at 2.50 to 2.52", "Cu50": "9 Cu at 2.50 to 2.52"}, "bader_charges_e": {"Cu49": -0.03, "Cu50": -0.03}, "work_function_eV": 4.93, "d_band_centres_from_the_fermi_level_eV": {"Cu49": -2.64, "Cu50": -2.64}, "dipole_e_Å": 0.0}, {"state": "the arriving gas", "is": "a molecule of CHF₃", "lengths_Å": {"F67–C65": 1.34}, "stiff_vibrations_per_cm": [1378, 1383, 3103], "bonded_neighbours_Å": {"C65": "H66 1.09, F68 1.34, F67 1.34, F69 1.34", "F67": "C65 1.34"}, "bader_charges_e": {"C65": 1.93, "F67": -0.67}, "homo_lumo_gap_eV": {"r²SCAN+rVV10": 9.86}}, {"state": "the path's start", "is": "a minimum", "energy_eV": -0.22, "lengths_Å": {"F67–C65": 1.35, "Cu49–F67": 3.81, "Cu50–C65": 3.63}, "stiff_vibrations_per_cm": [1372, 1373, 3071], "bonded_neighbours_Å": {"Cu49": "9 Cu at 2.50 to 2.52", "Cu50": "9 Cu at 2.50 to 2.52", "C65": "H66 1.09, F69 1.33, F68 1.34, F67 1.35", "F67": "C65 1.35"}, "bader_charges_e": {"Cu49": -0.02, "Cu50": 0.01, "C65": 1.91, "F67": -0.69, "sum over the atoms from the gas": -0.05}, "work_function_eV": 5.1, "dipole_e_Å": -0.08}, {"state": "the saddle", "is": "a saddle", "energy_eV": 1.48, "lengths_Å": {"F67–C65": 2.1, "Cu49–F67": 2.14, "Cu50–C65": 3.34}, "imaginary_wavenumber_per_cm": 341, "stiff_vibrations_per_cm": [1381, 3159], "bonded_neighbours_Å": {"Cu49": "F67 2.14, 9 Cu at 2.48 to 2.61", "Cu50": "F67 2.17, 9 Cu at 2.46 to 2.61", "C65": "H66 1.08, F69 1.30, F68 1.30", "F67": "Cu49 2.14, Cu54 2.16, Cu50 2.17"}, "bader_charges_e": {"Cu49": 0.15, "Cu50": 0.12, "C65": 1.48, "F67": -0.7, "sum over the atoms from the gas": -0.4}, "moments_muB": {"cell": 0.5, "Cu49": 0.0, "Cu50": 0.0, "C65": 0.36, "F67": 0.01}, "work_function_eV": 4.41, "dipole_e_Å": 0.26, "other_bonds_since_the_reactants": "Cu54–F67 formed"}, {"state": "the path's end", "is": "a minimum", "energy_eV": 0.05, "lengths_Å": {"F67–C65": 3.56, "Cu49–F67": 2.04, "Cu50–C65": 3.0}, "stiff_vibrations_per_cm": [1340, 3031], "bonded_neighbours_Å": {"Cu49": "F67 2.04, 9 Cu at 2.46 to 2.65", "Cu50": "F67 2.05, 9 Cu at 2.45 to 2.65", "C65": "H66 1.09, F69 1.37, F68 1.41, Cu62 1.98", "F67": "Cu49 2.04, Cu50 2.05, Cu54 2.05"}, "bader_charges_e": {"Cu49": 0.2, "Cu50": 0.23, "C65": 0.9, "F67": -0.71, "sum over the atoms from the gas": -1.1}, "work_function_eV": 5.16, "dipole_e_Å": -0.1, "other_bonds_since_the_reactants": "Cu50–F67, Cu54–F67 and Cu62–C65 formed"}]}, "structures": {"about": "Positions in Å of the reacting groups and the atoms that hold them, with the vacuum along +z. The minima and saddles are r²SCAN+rVV10's. The slab is periodic in its plane, so two bonded atoms may be printed a cell apart.", "the path's start": "Cu49 -0.01 5.82 12.13; Cu50 -1.27 8.00 12.14; Cu54 1.25 8.00 12.13; Cu62 -3.79 8.00 12.13; C65 -2.48 8.04 15.56; H66 -2.97 8.84 14.99; F67 -1.23 7.85 15.11; F68 -3.15 6.88 15.40; F69 -2.43 8.32 16.86", "the saddle": "Cu49 -0.01 5.77 12.17; Cu50 -1.32 8.03 12.14; Cu54 1.30 8.02 12.17; Cu62 -3.80 8.00 12.13; C65 -1.14 7.60 15.45; H66 -2.02 8.09 15.04; F67 -0.02 7.26 13.70; F68 -1.26 6.38 15.88; F69 -0.29 8.30 16.13", "the path's end": "Cu49 0.00 5.74 12.17; Cu50 -1.30 8.05 12.15; Cu54 1.31 8.04 12.17; Cu62 -3.81 8.00 12.25; C65 -3.48 7.74 14.18; H66 -4.38 7.72 14.81; F67 -0.01 7.26 13.53; F68 -2.84 6.50 14.41; F69 -2.64 8.68 14.73"}, "run_times": ["search for the step's paths with the learned potential PET-MAD and D3(BJ) (69 atoms): 1,652 s on 16 vCPUs (AMD EPYC).", "starts for a second search with the learned potential PET-MAD and D3(BJ) (69 atoms): 211 s on 8 vCPUs (AMD EPYC).", "searches for saddles and their ends with a learned potential, and not DFT (69 atoms): 56 s on one shared H100.", "single points on a second search's paths with the learned potential PET-MAD and D3(BJ) (69 atoms): 54 s on 4 vCPUs (AMD EPYC).", "r²SCAN+rVV10 relaxation, with the learned potential PET-MAD choosing the steps, 8 runs (64 to 69 atoms): 169 to 751 s each on 16 vCPUs (AMD EPYC, AMD EPYC 9755, Intel Xeon).", "r²SCAN+rVV10 single point, with a search for lower electronic states, 11 runs (64 to 69 atoms): 902 to 1,548 s each on 16 vCPUs (AMD EPYC, AMD EPYC 9755, Intel Xeon).", "r²SCAN+rVV10 relaxation of a molecule in the DFT code, with the learned potential PET-MAD choosing the steps (5 atoms): 20 s on 8 vCPUs (AMD EPYC).", "r²SCAN+rVV10 single point of a molecule in the DFT code, with a search for lower electronic states (5 atoms): 22 s on 8 vCPUs (AMD EPYC).", "r²SCAN+rVV10 search for saddles and their ends in the DFT code, with the learned potential PET-MAD choosing the steps (69 atoms): 11,074 s on 16 vCPUs (AMD EPYC).", "r²SCAN+rVV10 search for saddles and their ends in the DFT code, with the learned potential PET-MAD choosing the steps (69 atoms): 7,302 s on 32 vCPUs (AMD EPYC).", "r²SCAN+rVV10 single point, with a search for lower electronic states, 3 runs (69 atoms): 338 to 481 s each on 32 vCPUs (AMD EPYC).", "rev-vdW-DF2 single point, with a search for lower electronic states, 2 runs (64 to 69 atoms): 350 to 677 s each on 16 vCPUs (AMD EPYC, AMD EPYC 9755).", "RPBE single point, with a search for lower electronic states, 2 runs (64 to 69 atoms): 257 to 907 s each on 16 vCPUs (AMD EPYC, AMD EPYC 9755).", "rev-vdW-DF2 single point of a molecule in the DFT code, with a search for lower electronic states (5 atoms): 11 s on 8 vCPUs (AMD EPYC).", "RPBE single point of a molecule in the DFT code, with a search for lower electronic states (5 atoms): 7 s on 8 vCPUs (AMD EPYC).", "rev-vdW-DF2 single points on 3 structures in the DFT code, with a search for lower electronic states (69 atoms): 629 s on 32 vCPUs (AMD EPYC).", "RPBE single points on 3 structures in the DFT code, with a search for lower electronic states (69 atoms): 619 s on 32 vCPUs (AMD EPYC).", "r²SCAN+rVV10 force constants by finite differences in the DFT code, 3 runs (64 to 69 atoms): 346 to 1,864 s each on 16 vCPUs (AMD EPYC).", "r²SCAN+rVV10 force constants by finite differences in the DFT code (5 atoms): 59 s on 8 vCPUs (AMD EPYC).", "r²SCAN+rVV10 force constants by finite differences in the DFT code (69 atoms): 1,969 s on 32 vCPUs (AMD EPYC)."]}